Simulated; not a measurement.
{"formula": "Zr2RuAu", "space_group": "P4/mmm", "property": "Mössbauer parameters", "of": {"nucleus": "99Ru"}, "method": {"name": "r²SCAN", "program": "dft", "known_error": "In our tests its isomer shifts missed 11 measured ones by 0.06 mm/s on average, of a range of 1.9."}, "notes": ["The parameters are for atoms at rest. Velocities are for the γ ray of 89.4 keV. The coupling is eQVzz, for the excited level's tabulated quadrupole moment Q of +231 mb (Stone, IAEA, INDC(NDS)-0833, 2021).", "The isomer shift is against Ru metal, from the density at the nucleus by a straight line that is fitted to the measured shifts of 11 sites. Four of those are complex ions, which we calculated in salts of our own choice. We haven't compared this nucleus's calculated couplings with measured ones.", "Spin–orbit coupling is left out, which can move the gradients at and beside Au. In our tests it moved some heavy elements' by next to nothing, and Bi's in Bi₂Se₃ by over half."], "structure": {"cell": {"a": 3.226, "c": 7.171}, "sites": [["Zr", "2g", 0, 0, 0.2304], ["Ru", "1c", 0.5, 0.5, 0], ["Au", "1d", 0.5, 0.5, 0.5]], "relaxed_in": "r²SCAN", "starting_structure": "a calculated one from the Alexandria database"}, "values": {"sites": {"Ru": {"isomer_shift_mm_per_s": 0.03, "quadrupole_coupling_mm_per_s": 0.07, "Vzz_1e21_V_per_m2": 0.92, "asymmetry": 0, "Vzz_axis": "along c"}}}, "ground_state": {"method": "r²SCAN", "program": "dft", "energy_above_hull_meV_per_atom": 79, "magnetic_order": "none"}, "notes_on_the_results": {"notes": ["By Löwdin's projections, Ru's d orbitals hold 7.41 electrons, and dxy + dx²−y² − (dxz + dyz)/2 − dz² is −0.09, with z along the axis of Vzz. These counts move charge from anions to cations, so they compare only between sites with like neighbours, and to about 0.03 electron. A positive imbalance makes Vzz more positive, but uneven p orbitals, which aren't counted, often outweigh it."]}, "run_times": {"this_property": ["r²SCAN single point with electric field gradients (4 atoms, 13,520 k-points): 17 s on 16 vCPUs (AMD EPYC).", "r²SCAN single point with electric field gradients (4 atoms, 5,184 k-points): 24 s on 4 vCPUs (AMD EPYC).", "r²SCAN single point (4 atoms, 2,700 k-points): 17 s on 4 vCPUs (AMD EPYC).", "Together these used 7.3 vCPU-minutes."]}}